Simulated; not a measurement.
{"formula": "Y3Mg4Pd4", "space_group": "Immm", "property": "optical response and colour of a metal", "method": {"name": "r²SCAN", "program": "dft", "known_error": "In our tests on 21 metals, its reflectance near 633 nm missed the measured one by 4 percentage points in the median, but by 19 to 28 in copper, TiN and AuAl₂, and in an earlier test by 38 in VN."}, "notes": ["The spectrum is that of independent particles, without local fields or spin–orbit coupling. The free electrons' damping isn't calculated, but taken as 0.1 eV. The transitions between bands are smeared by 0.1 eV, and their lifetimes, which would smooth peaks and dips, are left out.", "A reflectance is a flat surface's at normal incidence, and the colour is that of its mirror reflection in daylight. They and ε are means over polarisations. The film is free-standing and has that mean ε, and the sunlight is AM1.5G. The sphere is far smaller than the wavelength, and a value for a range is a mean over photon energy.", "The lowest plasmon is taken as the first energy at which ε₁ rises through zero with an ε₂ under 2, or under 5 if that zero is sharp. The strongest peak of energy loss can lie far higher. Over 8 eV ε₁ often grazes zero, so the plasmon can be many eV wide, and another zero could have counted. Its energy hasn't been tested against measurement."], "values": {"unscreened_plasma_energy_of_free_electrons_eV": 3.68, "least_unscreened_plasma_energy_over_polarisations_eV": 3.36, "polarisation_of_plasmon_and_onset": "along a", "lowest_plasmon_eV": 10.91, "interband_onset_eV": null, "reflectance_percent": {"450 nm": 53, "550 nm": 64, "633 nm": 70, "650 nm": 71}, "permittivity_at_633_nm": {"ε1": -12, "ε2": 12}, "interband_ε2": {"0.5 eV": 106, "0.75 eV": 66, "1 eV": 41, "1.25 eV": 28, "1.5 eV": 23, "2 eV": 11, "3 eV": 6.8, "5 eV": 4.8}, "plasmonic_quality_−ε1/ε2_at_633_nm": 1.0, "colour_CIELAB": {"L*": 84, "a*": 1, "b*": 10, "C*": 10}, "sunlight_absorbed_by_an_opaque_piece_percent": 31, "daylight_through_a_10_nm_film_percent": 37, "width_of_hyperbolic_range_eV": 0.0, "absorption_of_a_small_sphere_in_water_um2_per_um3": {"400 to 700 nm": 28, "700 to 1350 nm": 4.1}, "mean_interband_ε2_from_800_to_2500_nm": 49}, "structure": {"cell": {"a": 3.915, "b": 8.042, "c": 14.749}, "sites": [["Y", "2a", 0, 0, 0], ["Y", "4j", 0.5, 0, 0.3849], ["Mg", "8l", 0, 0.309, 0.3279], ["Pd", "4h", 0, 0.1915, 0.5], ["Pd", "4i", 0, 0, 0.2348]], "relaxed_in": "r²SCAN", "starting_structure": "a calculated one from the Alexandria database"}, "ground_state": {"method": "r²SCAN", "program": "dft", "energy_above_hull_meV_per_atom": 44, "magnetic_order": "none"}, "notes_on_the_results": {"notes": ["The free electrons' plasma energy is 3.68 eV (4.0 along a, 3.6 along b and 3.4 along c). The plasmon is given for light polarised along a, where the crystal conducts best. With the transitions between bands, the lowest plasmon lies at 10.91 eV, where that polarisation's ε₁ rises through zero and ε₂, with the free electrons' part, is 1.1.", "For light polarised along a, the ε₂ of the transitions between bands is already over 1 at 0.3 eV, the lowest energy that is looked at, so no onset is given. A clear window, in which it stays under 1 just above the plasmon, is looked for only where the plasmon lies under 5 eV.", "At 633 nm, depending on the polarisation, it reflects 69% along a, 66% along b and 76% along c, a contrast of 10 points.", "The absorption of a small sphere of it in water has no strong, clear peak between 0.5 and 5 eV, but rises to 91 μm² per μm³ by 5 eV. The sphere's plasmon needs ε₁ near −3.5 and a small ε₂."]}, "run_times": {"this_property": ["r²SCAN single point with independent-particle optics (11 atoms, 288 k-points, 144-point k-mesh for the optics, 178 bands, k·p interpolation between the k-points): 2.4 min on 4 vCPUs (AMD EPYC)."]}}